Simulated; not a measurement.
{"formula": "Ag5BiTe6", "space_group": "C2/m", "property": "plasma frequency and Fermi velocity", "method": {"name": "r²SCAN+rVV10", "program": "The DFT code and BoltzTraP2 26.3.1", "known_error": "In our tests on 28 metals, its plasma frequencies missed the measured ones by 13% in the median and were mostly too high, most of all in the magnets Fe and FeSn, at 1.7 and 2.6 times the measured."}, "notes": ["BoltzTraP2 interpolated the bands from 4114 irreducible k-points. The sums over the Fermi surface are at 300 K, without spin–orbit coupling. The plasma frequency is Drude's, unscreened. All electrons are taken to have one mean free path λ, which isn't calculated. Correlations that make electrons heavier are left out."], "structure": {"cell": {"a": 7.228, "b": 12.516, "c": 7.244, "beta": 109.66}, "sites": [["Ag", "2a", 0, 0, 0], ["Ag", "4g", 0, 0.3446, 0], ["Ag", "4h", 0, 0.1694, 0.5], ["Bi", "2d", 0, 0.5, 0.5], ["Te", "4i", 0.2301, 0, 0.7487], ["Te", "8j", 0.2551, 0.3254, 0.7634]], "relaxed_in": "r²SCAN+rVV10", "starting_structure": "a calculated one from the Alexandria database"}, "values": {"plasma_frequency_eV": 4.42, "rms_fermi_velocity_1e5_m_per_s": 6.15, "resistivity_times_mean_free_path_1e-16_ohm_m2": 16.3, "lowest_plasma_frequency_eV": 4.24, "highest_plasma_frequency_eV": 4.61, "resistivity_times_mean_free_path_along_best_axis_1e-16_ohm_m2": 15.3, "resistivity_times_mean_free_path_along_worst_axis_1e-16_ohm_m2": 17.4}, "ground_state": {"method": "r²SCAN+rVV10", "program": "dft", "energy_above_hull_meV_per_atom": 47, "magnetic_order": "none"}, "notes_on_the_results": {"notes": ["The plasma frequency is 4.61 eV at 19° from the normal to the bc plane, 4.42 at 19° from c and 4.24 along b, with a root mean square of 4.42. On their own k-mesh, these sums have 0.51 states per eV and atom at the Fermi level.", "The resistivity times λ is 15.3 × 10⁻¹⁶ Ω m² at 11° from the normal to the bc plane, 16.3 at 11° from c and 17.4 along b, with a harmonic mean of 16.3."]}, "run_times": {"this_property": ["r²SCAN+rVV10 single point with band energies, 14 runs (12 atoms, 160 k-points): from 12 s (bands at 77 k-points) to 77 s (bands at 775 k-points) on 16 vCPUs, summing to 11 min.", "BoltzTraP2, band interpolation and Boltzmann transport, 4 runs (12 atoms): from 4 s (5 bands, 77 irreducible k-points) to 12 s (6 bands, 1,550 irreducible k-points) on 4 vCPUs (Intel Xeon), summing to 31 s.", "BoltzTraP2, band interpolation and Boltzmann transport (12 atoms, 6 bands, 4,114 irreducible k-points): 38 s on 32 vCPUs (AMD EPYC).", "Together these used 3.3 vCPU-hours."]}}